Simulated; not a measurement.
{"formula": "Zr4AlSi", "space_group": "I422", "property": "Bader charges", "method": {"name": "r²SCAN, with Bader's analysis of the density", "program": "our DFT code", "known_error": "In our tests on over 100 crystals, our DFT code's and VASP's mean charges of an element differed by 0.01 e in the median, and by about 0.3 e at most, in perchlorates, where our DFT code's match a calculation with all the electrons."}, "notes": ["A Bader charge is not an oxidation state: in a salt it's usually smaller, and in an alloy it also counts how the atoms share the space.", "Our own script averages the atoms' charges, and gives any maximum of the density on a bond between two like atoms of a non-metal or metalloid to those atoms.", "Electrons between the atoms, as in an electride, count as an atom's unless the density has a maximum there."], "structure": {"cell": {"a": 6.712, "c": 5.372}, "sites": [["Zr", "8j", 0.1544, 0.6544, 0.25], ["Al", "2a", 0, 0, 0], ["Si", "2b", 0, 0, 0.5]], "relaxed_in": "r²SCAN", "starting_structure": "a calculated one, made by putting other elements into a structure from the Materials Project or the Crystallography Open Database and relaxing it with the learned potential PET-OMat"}, "values": {"mean_charges_e": {"Zr": 0.76, "Al": -0.87, "Si": -2.18}, "mean_basin_volumes_Å3": {"Zr": 19.1, "Al": 19.6, "Si": 25.2}}, "ground_state": {"method": "r²SCAN", "program": "our DFT code", "energy_above_hull_meV_per_atom": 17, "magnetic_order": "none"}, "run_times": {"this_property": ["Our DFT code, r²SCAN single point with Bader charges (6 atoms, 9×9×9 k-mesh): 19 s on 4 vCPUs (AMD EPYC)."]}}